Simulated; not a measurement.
{"formula": "SrAl3", "space_group": "P6_3/mmc", "property": "plasma frequency and Fermi velocity", "method": {"name": "r²SCAN", "program": "The DFT code and BoltzTraP2 26.3.1", "known_error": "In our tests on 28 metals, its plasma frequencies missed the measured ones by 13% in the median and were mostly too high, most of all in the magnets Fe and FeSn, at 1.7 and 2.6 times the measured."}, "notes": ["BoltzTraP2 interpolated the bands from 600 irreducible k-points. The sums over the Fermi surface are at 300 K, without spin–orbit coupling. The plasma frequency is Drude's, unscreened. All electrons are taken to have one mean free path λ, which isn't calculated. Correlations that make electrons heavier are left out."], "caution": "The crystal's structure or ground state is in some doubt; see the notes after the results.", "structure": {"cell": {"a": 5.779, "c": 18.229}, "sites": [["Sr", "2c", "1/3", "2/3", 0.25], ["Sr", "4f", "1/3", "2/3", 0.0374], ["Al", "2a", 0, 0, 0], ["Al", "2b", 0, 0, 0.25], ["Al", "2d", "1/3", "2/3", 0.75], ["Al", "12k", 0.1686, 0.3372, 0.63]], "relaxed_in": "r²SCAN", "starting_structure": "a calculated one from the Alexandria database"}, "values": {"plasma_frequency_eV": 3.99, "rms_fermi_velocity_1e5_m_per_s": 5.6, "resistivity_times_mean_free_path_1e-16_ohm_m2": 18.9, "lowest_plasma_frequency_eV": 3.87, "highest_plasma_frequency_eV": 4.22, "resistivity_times_mean_free_path_along_best_axis_1e-16_ohm_m2": 18.8, "resistivity_times_mean_free_path_along_worst_axis_1e-16_ohm_m2": 18.9}, "ground_state": {"method": "r²SCAN", "program": "dft", "energy_above_hull_meV_per_atom": 43, "magnetic_order": "none"}, "notes_on_the_results": {"notes": ["The plasma frequency is 3.87 eV in the ab plane and 4.22 along c, with a root mean square of 3.99. On their own k-mesh, these sums have 0.43 states per eV and atom at the Fermi level.", "The resistivity times λ is 18.9 × 10⁻¹⁶ Ω m² in the ab plane and 18.8 along c, with a harmonic mean of 18.9.", "The remaining notes are on the crystal's structure and ground state.", "Learned potentials relaxed some other structures of this formula and put them higher, and DFT didn't calculate them, so one may still be lower."]}, "run_times": {"this_property": ["r²SCAN single point with band energies (24 atoms, 147 k-points, bands at 20 k-points): 21 s on 4 vCPUs (Intel Xeon 6975P-C).", "r²SCAN single point with band energies, 5 runs (24 atoms, 147 k-points): from 3 s (bands at 57 k-points) to 4 s (bands at 600 k-points) on one H100 GPU, summing to 18 s.", "r²SCAN single point with band energies, 3 runs (24 atoms, 147 k-points): from 20 s (bands at 90 k-points) to 36 s (bands at 320 k-points) on 16 vCPUs (AMD EPYC), summing to 85 s.", "BoltzTraP2, band interpolation and Boltzmann transport, 5 runs (24 atoms, 13 bands): from 4 s (20 irreducible k-points) to 12 s (600 irreducible k-points) on 4 vCPUs (AMD EPYC), summing to 34 s.", "Together these used 26 vCPU-minutes and 18 s of an H100."]}}